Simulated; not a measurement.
{"material": "Ag(001) on ReO₃(110) (rhenium trioxide structure)", "family": "metal films on metallic oxides", "design": {"metal": "Ag(001)", "substrate": "ReO3(110)"}, "interface": "Ag(001) on ReO₃(110) (rhenium trioxide structure)", "metal_structure": "fcc", "model": "A clean film on a clean face, at 0 K. It is strained to a common cell with at least six of its atoms to a layer, and never to a smaller one or a multiple of that, even where the two lattices match, so it usually meets the face at many different sites. The work of adhesion is the work to part them, or twice the metal's surface energy if that is less. The contact angle follows from it by the Young–Dupré equation.", "method": "r²SCAN+rVV10 with PAW at 450 eV, in the DFT code. The learned potential PET-MAD searched for the face's reconstruction and the film's placing, and DFT relaxed the lowest that it found, with the ceramic's lower half held and the film's outer layers rigid. There is no dipole correction. The ceramic's surface energy is that of the lowest reconstruction that PET-MAD found in short searches of the face's smallest cell and of larger ones, by r²SCAN+rVV10, with its own PAW datasets and a smooth cutoff centred on 540 eV. It was relaxed on the slab's top, and the underside's share was taken off, so that the value is for a slab with it on both faces. A longer search might lower it. Each material's crystal, the ceramic's surface energy, the metal's and an insulator's band edges were calculated once beforehand, and aren't among this design's timed runs. The crystals and edges are from the DFT code, and a surface energy whose method isn't given above is from the DFT code.", "check_against_measurements": {"summary": "No measurement of wetting was found for these crystals, so the values are unchecked. On insulating oxides and halides, the same method's changes were 0.73 J/m² off, against 0.84 for predicting none.", "properties": {}}, "known_limit": "There is no Hubbard U, and no spin unless the metal is a magnet, so the oxide's metal ions at the cut face may be poorly described.", "warnings": ["This face is polar, so half of its outermost plane was moved to the slab's other side. A real one may be compensated otherwise."], "caution": "Some of these results are doubtful; see the notes after them.", "work_of_adhesion_J_per_m2": null, "work_to_part_J_per_m2": null, "work_to_part_before_sides_relax_J_per_m2": null, "work_to_part_by_PET_MAD_J_per_m2": null, "given_back_as_sides_relax_J_per_m2": null, "contact_angle_degrees": null, "metal_surface_energy_J_per_m2": 1.29, "ceramic_surface_energy_mean_of_both_faces_J_per_m2": 0.85, "first_layer_above_highest_ceramic_atom_angstrom": 1.76, "first_layer_to_nearest_ceramic_atom": {"Ag–O": {"least_angstrom": 2.25, "mean_angstrom": 2.51, "film_atoms": 12, "film_atoms_near_the_least": 8, "near_means_within_angstrom": 0.35}, "Ag–Re": {"least_angstrom": 3.71, "mean_angstrom": 3.99, "film_atoms": 12, "film_atoms_near_the_least": 7, "near_means_within_angstrom": 0.35}}, "in_the_top_angstrom_of_a_cell_of_the_bare_face": "1 O, for the reconstruction under the film", "area_angstrom2": 98.9, "film_principal_strains": [0.0261, -0.0326], "angle_as_laid_between_film_shortest_in_plane_bond_and_face_shortest_repeat_degrees": 27.9, "k_mesh": [4, 2, 1], "crystals": ["ReO₃ is indexed in Pm-3m, with a = 3.740 Å, as DFT relaxed it. It started from the Crystallography Open Database's entry 1010031, which PET-MAD relaxed first."], "structure_relaxed_by_PET_MAD": {"cell_angstrom": [[-5.29, 3.74, 0.0], [-10.579, -11.221, 0.0], [0.0, 0.0, 30.247]], "elements": ["O", "O", "O", "O", "O", "Re", "Re", "Re", "Re", "Re", "O", "O", "O", "O", "O", "O", "O", "O", "O", "O", "O", "O", "O", "O", "O", "Re", "Re", "Re", "Re", "Re", "O", "O", "O", "O", "O", "O", "O", "O", "O", "O", "O", "O", "O", "O", "O", "Re", "Re", "Re", "Re", "Re", "O", "O", "O", "O", "O", "O", "O", "O", "O", "O", "O", "O", "O", "O", "O", "Re", "Re", "Re", "Re", "Re", "O", "O", "O", "O", "O", "O", "O", "O", "O", "O", "Ag", "Ag", "Ag", "Ag", "Ag", "Ag", "Ag", "Ag", "Ag", "Ag", "Ag", "Ag", "Ag", "Ag", "Ag", "Ag", "Ag", "Ag", "Ag", "Ag", "Ag", "Ag", "Ag", "Ag", "Ag", "Ag", "Ag", "Ag", "Ag", "Ag", "Ag", "Ag", "Ag", "Ag", "Ag", "Ag", "Ag", "Ag", "Ag", "Ag", "Ag", "Ag", "Ag", "Ag", "Ag", "Ag", "Ag", "Ag"], "positions_angstrom": [[-0.023, 0.001, 5.5], [-10.602, -3.739, 5.5], [-10.602, -7.48, 5.5], [-5.312, 0.001, 5.5], [-5.312, -3.739, 5.5], [-10.569, -7.484, 7.196], [-5.28, -3.743, 7.196], [-10.569, -3.743, 7.196], [-15.859, -7.484, 7.196], [-5.28, -0.003, 7.196], [-10.569, -5.611, 7.261], [-5.279, -1.871, 7.261], [-10.569, -1.871, 7.261], [-10.569, -9.351, 7.261], [-5.279, 1.87, 7.261], [-14.418, -7.48, 8.269], [-9.129, -3.74, 8.269], [-9.129, -7.48, 8.269], [-3.839, 0.0, 8.269], [-3.839, -3.74, 8.269], [-11.963, -7.48, 8.324], [-6.673, -3.74, 8.324], [-11.963, -3.74, 8.324], [-1.383, 0.0, 8.324], [-6.673, 0.0, 8.324], [-13.222, -7.48, 9.772], [-7.932, -3.74, 9.772], [-7.932, -7.48, 9.772], [-2.642, 0.0, 9.772], [-7.932, 0.0, 9.772], [-13.226, -5.61, 9.753], [-7.936, -1.87, 9.753], [-7.936, -5.61, 9.753], [-2.646, 1.87, 9.753], [-2.646, -1.87, 9.753], [-11.902, -7.481, 11.059], [-6.612, -3.74, 11.059], [-11.902, -3.74, 11.059], [-1.322, 0.0, 11.059], [-6.612, 0.0, 11.059], [-14.546, -7.481, 11.059], [-9.257, -3.74, 11.059], [-9.257, -7.481, 11.059], [-3.967, 0.0, 11.059], [-3.967, -3.74, 11.059], [-10.577, -7.48, 12.352], [-5.289, -3.742, 12.339], [-10.575, -3.742, 12.367], [-0.004, -0.003, 12.352], [-5.296, -0.001, 12.367], [-10.581, -5.611, 12.398], [-5.301, -1.869, 12.398], [-10.566, -1.875, 12.398], [-10.581, -9.352, 12.404], [-5.281, 1.867, 12.398], [-14.646, -7.484, 13.841], [-9.332, -3.759, 13.855], [-9.337, -7.469, 13.838], [-4.063, -0.019, 13.865], [-4.048, -3.723, 13.806], [-11.845, -7.473, 13.804], [-6.566, -3.762, 13.77], [-11.849, -3.735, 13.827], [-1.282, -0.025, 13.801], [-6.58, 0.019, 13.816], [-13.23, -7.482, 14.934], [-7.888, -3.738, 14.952], [-7.949, -7.481, 14.967], [-2.641, 0.0, 14.963], [-7.988, -0.002, 14.959], [-13.239, -5.612, 14.97], [-7.938, -1.871, 14.944], [-7.931, -5.612, 15.018], [-2.64, 1.869, 14.949], [-2.655, -1.872, 15.03], [-13.227, -7.498, 16.728], [-7.498, -3.698, 16.702], [-7.994, -7.514, 16.771], [-2.583, 0.048, 16.765], [-8.354, -0.053, 16.717], [-13.994, -0.037, 18.593], [-12.433, -2.411, 18.499], [-11.261, -5.002, 18.576], [-15.125, -3.683, 18.533], [-13.911, -6.21, 18.528], [-17.738, -5.002, 18.53], [-16.53, -7.534, 18.534], [-20.383, -6.217, 18.563], [-19.219, -8.816, 18.501], [-17.655, -11.182, 18.577], [-21.858, -10.027, 18.51], [-9.797, -1.194, 18.506], [-7.886, -1.866, 20.607], [-11.857, -0.625, 20.596], [-10.541, -3.084, 20.581], [-14.505, -1.866, 20.62], [-13.188, -4.359, 20.607], [-17.149, -3.123, 20.601], [-15.821, -5.606, 20.558], [-14.496, -8.094, 20.598], [-18.455, -6.858, 20.607], [-17.139, -9.353, 20.613], [-21.101, -8.127, 20.577], [-19.788, -10.592, 20.598], [-13.834, 0.002, 22.709], [-12.512, -2.491, 22.709], [-11.19, -4.985, 22.709], [-15.157, -3.738, 22.709], [-13.834, -6.232, 22.709], [-17.802, -4.985, 22.709], [-16.479, -7.478, 22.709], [-20.446, -6.232, 22.709], [-19.124, -8.725, 22.709], [-17.802, -11.219, 22.709], [-21.769, -9.972, 22.709], [-9.867, -1.245, 22.709], [-7.883, -1.868, 24.747], [-11.851, -0.621, 24.747], [-10.528, -3.115, 24.747], [-14.496, -1.868, 24.747], [-13.173, -4.362, 24.747], [-17.14, -3.115, 24.747], [-15.818, -5.608, 24.747], [-14.496, -8.102, 24.747], [-18.463, -6.855, 24.747], [-17.14, -9.349, 24.747], [-21.108, -8.102, 24.747], [-19.785, -10.595, 24.747]]}, "structure_relaxed_by_DFT": {"cell_angstrom": [[-5.29, 3.74, 0.0], [-10.579, -11.221, 0.0], [0.0, 0.0, 30.247]], "elements": ["O", "O", "O", "O", "O", "Re", "Re", "Re", "Re", "Re", "O", "O", "O", "O", "O", "O", "O", "O", "O", "O", "O", "O", "O", "O", "O", "Re", "Re", "Re", "Re", "Re", "O", "O", "O", "O", "O", "O", "O", "O", "O", "O", "O", "O", "O", "O", "O", "Re", "Re", "Re", "Re", "Re", "O", "O", "O", "O", "O", "O", "O", "O", "O", "O", "O", "O", "O", "O", "O", "Re", "Re", "Re", "Re", "Re", "O", "O", "O", "O", "O", "O", "O", "O", "O", "O", "Ag", "Ag", "Ag", "Ag", "Ag", "Ag", "Ag", "Ag", "Ag", "Ag", "Ag", "Ag", "Ag", "Ag", "Ag", "Ag", "Ag", "Ag", "Ag", "Ag", "Ag", "Ag", "Ag", "Ag", "Ag", "Ag", "Ag", "Ag", "Ag", "Ag", "Ag", "Ag", "Ag", "Ag", "Ag", "Ag", "Ag", "Ag", "Ag", "Ag", "Ag", "Ag", "Ag", "Ag", "Ag", "Ag", "Ag", "Ag"], "positions_angstrom": [[-0.023, 0.001, 5.5], [-10.602, -3.739, 5.5], [-10.602, -7.48, 5.5], [-5.312, 0.001, 5.5], [-5.312, -3.739, 5.5], [-10.569, -7.484, 7.196], [-5.28, -3.743, 7.196], [-10.569, -3.743, 7.196], [-15.859, -7.484, 7.196], [-5.28, -0.003, 7.196], [-10.569, -5.611, 7.261], [-5.279, -1.871, 7.261], [-10.569, -1.871, 7.261], [-10.569, -9.351, 7.261], [-5.279, 1.87, 7.261], [-14.418, -7.48, 8.269], [-9.129, -3.74, 8.269], [-9.129, -7.48, 8.269], [-3.839, 0.0, 8.269], [-3.839, -3.74, 8.269], [-11.963, -7.48, 8.324], [-6.673, -3.74, 8.324], [-11.963, -3.74, 8.324], [-1.383, 0.0, 8.324], [-6.673, 0.0, 8.324], [-13.222, -7.48, 9.772], [-7.932, -3.74, 9.772], [-7.932, -7.48, 9.772], [-2.642, 0.0, 9.772], [-7.932, 0.0, 9.772], [-13.226, -5.61, 9.753], [-7.936, -1.87, 9.753], [-7.936, -5.61, 9.753], [-2.646, 1.87, 9.753], [-2.646, -1.87, 9.753], [-11.902, -7.481, 11.059], [-6.612, -3.74, 11.059], [-11.902, -3.74, 11.059], [-1.322, 0.0, 11.059], [-6.612, 0.0, 11.059], [-14.546, -7.481, 11.059], [-9.257, -3.74, 11.059], [-9.257, -7.481, 11.059], [-3.967, 0.0, 11.059], [-3.967, -3.74, 11.059], [-10.576, -7.48, 12.349], [-5.288, -3.74, 12.332], [-10.568, -3.74, 12.372], [0.002, -0.0, 12.349], [-5.295, -0.0, 12.371], [-10.587, -5.609, 12.39], [-5.309, -1.868, 12.383], [-10.563, -1.871, 12.385], [-10.583, -9.35, 12.386], [-5.282, 1.868, 12.392], [-14.584, -7.47, 13.787], [-9.26, -3.759, 13.785], [-9.286, -7.469, 13.796], [-4.007, -0.03, 13.819], [-4.01, -3.703, 13.771], [-11.828, -7.48, 13.823], [-6.549, -3.772, 13.787], [-11.835, -3.715, 13.849], [-1.261, -0.017, 13.826], [-6.579, 0.02, 13.818], [-13.22, -7.479, 14.935], [-7.869, -3.736, 14.955], [-7.948, -7.478, 14.97], [-2.626, 0.003, 14.967], [-7.992, 0.0, 14.955], [-13.217, -5.611, 14.988], [-7.934, -1.868, 14.944], [-7.938, -5.606, 15.066], [-2.645, 1.873, 14.966], [-2.634, -1.871, 15.073], [-13.224, -7.494, 16.726], [-7.454, -3.665, 16.695], [-8.037, -7.525, 16.766], [-2.557, 0.064, 16.761], [-8.378, -0.077, 16.703], [-13.972, -0.033, 18.577], [-12.451, -2.435, 18.495], [-11.232, -4.997, 18.565], [-15.157, -3.693, 18.524], [-13.891, -6.192, 18.515], [-17.755, -5.024, 18.512], [-16.498, -7.526, 18.53], [-20.417, -6.223, 18.558], [-19.196, -8.791, 18.498], [-17.68, -11.191, 18.567], [-21.822, -10.004, 18.5], [-9.831, -1.217, 18.497], [-7.889, -1.87, 20.57], [-11.857, -0.628, 20.55], [-10.542, -3.093, 20.548], [-14.5, -1.874, 20.579], [-13.189, -4.365, 20.568], [-17.153, -3.126, 20.555], [-15.824, -5.611, 20.527], [-14.493, -8.097, 20.556], [-18.461, -6.858, 20.568], [-17.146, -9.35, 20.576], [-21.107, -8.128, 20.546], [-19.789, -10.594, 20.551], [-13.839, 0.0, 22.622], [-12.516, -2.493, 22.622], [-11.194, -4.987, 22.622], [-15.161, -3.74, 22.622], [-13.839, -6.234, 22.622], [-17.806, -4.987, 22.622], [-16.484, -7.48, 22.622], [-20.451, -6.234, 22.622], [-19.128, -8.727, 22.622], [-17.806, -11.221, 22.622], [-21.773, -9.974, 22.622], [-9.872, -1.246, 22.622], [-7.888, -1.87, 24.659], [-11.855, -0.623, 24.659], [-10.533, -3.117, 24.659], [-14.5, -1.87, 24.659], [-13.178, -4.363, 24.659], [-17.145, -3.117, 24.659], [-15.822, -5.61, 24.659], [-14.5, -8.104, 24.659], [-18.467, -6.857, 24.659], [-17.145, -9.35, 24.659], [-21.112, -8.104, 24.659], [-19.79, -10.597, 24.659]]}, "notes_on_the_results": {"warnings": ["The film wasn't laid on the reconstruction whose surface energy is given, but on a costlier one. On the lower one its height, its structure and any barrier could differ a good deal."], "why_null": "Values of work_of_adhesion_J_per_m2, work_to_part_J_per_m2, work_to_part_before_sides_relax_J_per_m2, work_to_part_by_PET_MAD_J_per_m2, given_back_as_sides_relax_J_per_m2 and contact_angle_degrees that aren't known to be sound are left out."}, "run_times": ["search of a film's placings with PET-MAD (128 atoms): 184 s on 16 vCPUs (AMD EPYC).", "r²SCAN+rVV10 relaxation of a slab, 5 runs (48 to 128 atoms): 28 to 280 s each on 16 vCPUs (AMD EPYC)."]}